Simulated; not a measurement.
{"formula": "Ca11Fe2N10", "space_group": "Cm", "property": "electric field gradients and quadrupole couplings", "method": {"name": "r²SCAN", "program": "dft", "known_error": "In our tests on 74 crystals, none a known magnet or with a U, 83 quadrupole couplings lay typically 10% from the measured ones, but small ones can be far off, and in four salts with nearly degenerate d orbitals Fe's Mössbauer splittings were mostly 1.6 to 3 times too large."}, "notes": ["The gradients are for atoms at rest. Vzz is the tensor's principal value of largest size. A coupling is the size of eQVzz/h, for the isotope's tabulated quadrupole moment Q (Stone, IAEA, INDC(NDS)-0833, 2021). A site's number counts its element's sites in the structure's order.", "The gradients are those of the magnetic state, whose order, uneven filling of the orbitals or slight distortion can give a site a gradient or an asymmetry that the structure's symmetry forbids. Where it makes a site's atoms differ, the largest is given. An NQR line leaves out the hyperfine field of that order, which would split it.", "The remaining notes are on the crystal's structure and ground state.", "r²SCAN can choose the wrong magnetic order, or give one to a crystal that really has none."], "caution": "Some of these results are doubtful; see the notes after them.", "structure": {"cell": {"a": 6.299, "b": 10.379, "c": 12.311, "beta": 94.23}, "sites": [["Ca", "2a", 0, 0, 0], ["Ca", "2a", 0.201, 0, 0.3651], ["Ca", "2a", 0.4272, 0, 0.6211], ["Ca", "4b", 0.0271, 0.1933, 0.6135], ["Ca", "4b", 0.1055, 0.3048, 0.3818], ["Ca", "4b", 0.4068, 0.2082, 0.8672], ["Ca", "4b", 0.4541, 0.1994, 0.1214], ["Fe", "2a", 0.7825, 0, 0.2432], ["Fe", "2a", 0.8398, 0, 0.7507], ["N", "2a", 0.1048, 0, 0.7295], ["N", "2a", 0.5129, 0, 0.2537], ["N", "4b", 0.1619, 0.1978, 0.9972], ["N", "4b", 0.2025, 0.3567, 0.7342], ["N", "4b", 0.3157, 0.1661, 0.4969], ["N", "4b", 0.4138, 0.3578, 0.2673]], "relaxed_in": "r²SCAN", "starting_structure": "a calculated one from the Alexandria database"}, "values": {"sites": {"Ca1": {"Vzz_1e21_V_per_m2": -8.38, "asymmetry": 0.15, "isotope": "43Ca", "quadrupole_coupling_size_MHz": 8.27, "highest_NQR_line_MHz": 1.77}, "Ca2": {"Vzz_1e21_V_per_m2": 3.44, "asymmetry": 0.49, "isotope": "43Ca", "quadrupole_coupling_size_MHz": 3.39, "highest_NQR_line_MHz": 0.709}, "Ca3": {"Vzz_1e21_V_per_m2": 4.7, "asymmetry": 0.18, "isotope": "43Ca", "quadrupole_coupling_size_MHz": 4.64, "highest_NQR_line_MHz": 0.99}, "Ca4": {"Vzz_1e21_V_per_m2": 4.69, "asymmetry": 0.39, "isotope": "43Ca", "quadrupole_coupling_size_MHz": 4.62, "highest_NQR_line_MHz": 0.975}, "Ca5": {"Vzz_1e21_V_per_m2": 5.02, "asymmetry": 0.18, "isotope": "43Ca", "quadrupole_coupling_size_MHz": 4.96, "highest_NQR_line_MHz": 1.06}, "Ca6": {"Vzz_1e21_V_per_m2": 4.9, "asymmetry": 0.65, "isotope": "43Ca", "quadrupole_coupling_size_MHz": 4.83, "highest_NQR_line_MHz": 0.989}, "Ca7": {"Vzz_1e21_V_per_m2": 3.15, "asymmetry": 0.54, "isotope": "43Ca", "quadrupole_coupling_size_MHz": 3.11, "highest_NQR_line_MHz": 0.646}, "Fe1": {"Vzz_1e21_V_per_m2": -6.33, "asymmetry": 0.14}, "Fe2": {"Vzz_1e21_V_per_m2": -6.98, "asymmetry": 0.25}, "N1": {"Vzz_1e21_V_per_m2": 0.93, "asymmetry": 0.99, "isotope": "14N", "quadrupole_coupling_size_MHz": 0.46, "highest_NQR_line_MHz": 0.459}, "N2": {"Vzz_1e21_V_per_m2": 0.95, "asymmetry": 0.36, "Vzz_axis": "at 24° to its shortest bond (to Fe)", "isotope": "14N", "quadrupole_coupling_size_MHz": 0.47, "highest_NQR_line_MHz": 0.394}, "N3": {"Vzz_1e21_V_per_m2": 2.78, "asymmetry": 0.48, "Vzz_axis": "at 33° to its shortest bond (to Ca)", "isotope": "14N", "quadrupole_coupling_size_MHz": 1.38, "highest_NQR_line_MHz": 1.2}, "N4": {"Vzz_1e21_V_per_m2": -0.89, "asymmetry": 0.55, "Vzz_axis": "at 87° to its shortest bond (to Fe)", "isotope": "14N", "quadrupole_coupling_size_MHz": 0.438, "highest_NQR_line_MHz": 0.389}, "N5": {"Vzz_1e21_V_per_m2": -0.55, "asymmetry": 0.16, "Vzz_axis": "at 34° to its shortest bond (to Ca)", "isotope": "14N", "quadrupole_coupling_size_MHz": 0.269, "highest_NQR_line_MHz": 0.213}, "N6": {"Vzz_1e21_V_per_m2": -0.75, "asymmetry": 0.19, "Vzz_axis": "at 78° to its shortest bond (to Fe)", "isotope": "14N", "quadrupole_coupling_size_MHz": 0.371, "highest_NQR_line_MHz": 0.295}}}, "ground_state": {"method": "r²SCAN", "program": "dft", "energy_above_hull_meV_per_atom": 38, "magnetic_order": "ferrimagnetic", "kind_of_order_is_decided_in_this_method": false}, "notes_on_the_results": {"notes": ["By Löwdin's projections, N1's p orbital along the axis of Vzz holds 1.35 electrons, and the two across it 1.43 each on average; N2's p orbital along the axis of Vzz holds 1.35 electrons, and the two across it 1.45 each on average; N3's p orbital along the axis of Vzz holds 1.39 electrons, and the two across it 1.47 each on average. These counts move charge from anions to cations, so they compare only between sites with like neighbours, and to about 0.03 electron. In our tests an imbalance of under 0.2 electron followed the gradient poorly.", "Where the asymmetry is near 1, Vzz's sign and axis say little.", "The remaining notes are on the crystal's structure and ground state.", "Learned potentials relaxed some other structures of this formula and put them higher, and DFT didn't calculate them, so one may still be lower.", "The magnetic order is undecided, since the lowest states are too close to rank with confidence. Its opposed Fe moments are equal, as in an antiferromagnet, and it counts as ferrimagnetic only because no symmetry relates their sites.", "The gap depends on the order: in r²SCAN and on the same k-points, another state, with a net moment of 4.0 μB per formula unit, has a gap that is 0.06 eV narrower.", "Without a U, the gap in r²SCAN of a compound with moments on an open d shell can be several times too narrow."]}, "run_times": {"this_property": ["r²SCAN single point with electric field gradients (23 atoms, 96 k-points, spin-polarised): 81 s on 16 vCPUs (AMD EPYC).", "r²SCAN single point (23 atoms, 96 k-points, spin-polarised): 71 s on 16 vCPUs (AMD EPYC).", "Together these used 41 vCPU-minutes."]}}